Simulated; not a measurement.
{"formula": "ZrPdGe", "space_group": "P2_1/m", "property": "plasma frequency and Fermi velocity", "method": {"name": "r²SCAN", "program": "The DFT code and BoltzTraP2 26.3.1", "known_error": "In our tests on 28 metals, its plasma frequencies missed the measured ones by 13% in the median and were mostly too high, most of all in the magnets Fe and FeSn, at 1.7 and 2.6 times the measured."}, "notes": ["BoltzTraP2 interpolated the bands from 1368 irreducible k-points. The sums over the Fermi surface are at 300 K, without spin–orbit coupling. The plasma frequency is Drude's, unscreened. All electrons are taken to have one mean free path λ, which isn't calculated. Correlations that make electrons heavier are left out."], "structure": {"cell": {"a": 6.722, "b": 3.973, "c": 11.549, "beta": 90.16}, "sites": [["Zr", "2e", 0.0285, 0.25, 0.2073], ["Zr", "2e", 0.5314, 0.25, 0.1223], ["Zr", "2e", 0.6615, 0.25, 0.4212], ["Pd", "2e", 0.0036, 0.25, 0.5904], ["Pd", "2e", 0.1428, 0.25, 0.9591], ["Pd", "2e", 0.6304, 0.25, 0.7052], ["Ge", "2e", 0.2482, 0.25, 0.4147], ["Ge", "2e", 0.2637, 0.25, 0.7497], ["Ge", "2e", 0.7522, 0.25, 0.9161]], "relaxed_in": "r²SCAN", "starting_structure": "a calculated one from the Alexandria database"}, "values": {"plasma_frequency_eV": 1.73, "rms_fermi_velocity_1e5_m_per_s": 2.72, "resistivity_times_mean_free_path_1e-16_ohm_m2": 48.4, "lowest_plasma_frequency_eV": 1.26, "highest_plasma_frequency_eV": 2.34, "resistivity_times_mean_free_path_along_best_axis_1e-16_ohm_m2": 29.2, "resistivity_times_mean_free_path_along_worst_axis_1e-16_ohm_m2": 75.6}, "ground_state": {"method": "r²SCAN", "program": "dft", "energy_above_hull_meV_per_atom": 0, "magnetic_order": "none"}, "notes_on_the_results": {"notes": ["The plasma frequency is 2.34 eV along b, 1.39 at 26° from [101] and 1.26 at 3° from [10−1], with a root mean square of 1.73. On their own k-mesh, these sums have 0.27 states per eV and atom at the Fermi level.", "The resistivity times λ is 29.2 × 10⁻¹⁶ Ω m² along b, 68.9 at 27° from the normal to the bc plane and 75.6 at 4° from [10−1], with a harmonic mean of 48.4."]}, "run_times": {"this_property": ["r²SCAN single point with band energies, 8 runs (18 atoms, 150 k-points): from 23 s (bands at 72 k-points) to 1.9 min (bands at 684 k-points) on 16 vCPUs (Intel Xeon), summing to 7.7 min.", "BoltzTraP2, band interpolation and Boltzmann transport, 4 runs (18 atoms, 7 bands): from 2 s (72 irreducible k-points) to 11 s (1,368 irreducible k-points) on 4 vCPUs (AMD EPYC), summing to 19 s.", "Together these used 2.1 vCPU-hours."]}}